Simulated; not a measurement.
{"formula": "YNiGe3", "space_group": "Cmmm", "property": "surface energy and work function", "of": {"face": "(0 0 1)", "terminations": ["YGe, with NiGe2 at 2.04 Å beneath it as cut", "NiGe2, with YGe at 2.04 Å beneath it as cut"]}, "method": {"name": "r²SCAN on a slab", "program": "dft", "known_error": "In our r²SCAN tests, work functions were 0.2 eV too low on average and up to 0.7 (37 faces of 16 crystals), and five elements' mean surface energies within 21% of measurement; compounds' are untested."}, "notes": ["The slab has no spin, so any moment that Ni would take up at the face is left out.", "The surface stress is rough: in our test on one face of a metal, it went from 0.8 to 1.9 N/m with the mesh and the thickness.", "The cut breaks 18.3 Y–Ge (3.06 to 3.21 Å), 9.1 Y–Ni (3.15 Å) and 4.6 Ni–Ge (2.33 Å) bonds per nm², for the two new faces together.", "The slab's two sides differ, so its energy and stress are their means, and any pair of numbers is in the order of the terminations.", "The slab is bare and stoichiometric. A learned potential (PET-OMat) chose its cut and starting positions, from which r²SCAN relaxed it, with its middle held. A reconstruction may have been missed, and no other thickness was tried."], "structure": {"cell": {"a": 4.073, "b": 21.48, "c": 4.082}, "sites": [["Y", "4i", 0, 0.1685, 0], ["Ni", "4j", 0, 0.39, 0.5], ["Ge", "4i", 0, 0.4428, 0], ["Ge", "4j", 0, 0.0574, 0.5], ["Ge", "4j", 0, 0.2837, 0.5]], "relaxed_in": "r²SCAN", "starting_structure": "a calculated one from the Materials Project", "slab": {"atoms": 30, "thickness_A": 12.2, "surface_cell": {"a": 4.07, "b": 10.93, "gamma": 100.7}}}, "values": {"mean_surface_energy_J_per_m2": 1.41, "work_function_eV": [3.73, 5.07], "mean_tensile_surface_stress_averaged_over_directions_N_per_m": 1.6, "outer_atoms_move_out_from_slab_middle_A": [{"Y": -0.09, "Ge": 0.11}, {"Ni": -0.14, "Ge": 0.16}]}, "ground_state": {"method": "r²SCAN", "program": "dft", "energy_above_hull_meV_per_atom": 0, "magnetic_order": "none"}, "notes_on_the_results": {"notes": ["Another cut of this face gives 1.58 J/m²."]}, "run_times": {"this_property": ["The learned potential PET-OMat, first guess at the structure, which DFT may not use (10 atoms): 7 s on 4 vCPUs (Intel Xeon).", "The learned potential PET-OMat, screening and relaxations of candidate slabs, 3 runs (at most 112 atoms): from 26 s (1 face) to 2.9 min (14 faces) on 16 vCPUs, summing to 4.2 min.", "r²SCAN relaxation in a fixed cell, 4 runs (cell with vacuum): from 17 s (10 atoms, 81 k-points, 7 steps) to 2.9 min (30 atoms, 36 k-points, 11 steps) on 16 vCPUs (AMD EPYC), summing to 5.5 min.", "r²SCAN single point, 6 runs: from 21 s (10 atoms, 1,120 k-points) to 75 s (40 atoms, 50 k-points, cell with vacuum) on 16 vCPUs (AMD EPYC), summing to 5.1 min.", "r²SCAN single point (10 atoms, 196 k-points, cell with vacuum): 49 s on 4 vCPUs (AMD EPYC).", "Together these used 4.0 vCPU-hours.", "These runs were for 4 cuts of its faces together."]}}